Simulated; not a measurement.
{"formula": "EuGd(PO4)2", "space_group": "I-4m2", "property": "effective masses", "method": {"name": "r²SCAN without spin–orbit coupling or phonons, as the bare bands' conductivity masses, averaged over each edge's carriers at 300 K", "program": "The DFT code and BoltzTraP2 26.3.1"}, "notes": ["A carrier's mass is the harmonic mean over directions.", "The distance to the next band is the least at one k-point, among the states within 0.1 eV of the edge.", "The masses are averaged over magnetic domains.", "A density-of-states mass is that of one band with both spins which would hold as many carriers.", "Spin–orbit coupling on its heavy atoms can change the masses markedly.", "The moments are held in their order, which a real crystal may have lost at 300 K. Another order, even of nearly the same energy, can halve or double a heavy mass.", "Coordinates of k are in the reciprocal axes of the conventional cell.", "The remaining notes are on the crystal's structure and ground state.", "r²SCAN puts Eu's filled 4f levels too high, which narrows the gap of a compound of divalent Eu or closes it, and its volume can be 5% too small. It also binds trivalent Eu too weakly, by about 0.6 eV for each Eu atom beyond its usual error, in our test against measurement.", "Beside the open 4f shell of trivalent Ce, Eu or Yb, the gap in r²SCAN usually opens at the 4f levels, and was 4 to 8 times too narrow in our tests on five oxides.", "r²SCAN can choose the wrong magnetic order, or give one to a crystal that really has none."], "caution": "Some of these results are doubtful; see the notes after them.", "structure": {"cell": {"a": 7.013, "c": 6.115}, "sites": [["Eu", "2a", 0, 0, 0], ["Gd", "2c", 0, 0.5, 0.25], ["P", "2b", 0, 0, 0.5], ["P", "2d", 0, 0.5, 0.75], ["O", "8i", 0.1731, 0, 0.6557], ["O", "8i", 0.3277, 0, 0.0934]], "relaxed_in": "r²SCAN", "starting_structure": "a calculated one, made by putting other elements into a structure from the Materials Project or the Crystallography Open Database and relaxing it with the learned potential PET-OMat"}, "values": {"electron_mass_mₑ": 32, "electron_masses_by_direction_mₑ": {"in the ab plane": 38, "along c": 25}, "electron_density_of_states_mass_mₑ": 13, "effective_density_of_conduction_states_at_300_K_per_cm3": 1.1e+21, "conduction_bottom_at": "zone-boundary point k = (0.5, 0, 0.5)", "distance_to_the_next_conduction_band_of_its_spin_eV": "over 5", "distance_to_the_conduction_bottom_of_the_other_spin_eV": 3.82, "hole_mass_mₑ": 20, "hole_masses_by_direction_mₑ": {"in the ab plane": 18, "along c": 23}, "hole_density_of_states_mass_mₑ": 17, "effective_density_of_valence_states_at_300_K_per_cm3": 1.8e+21, "valence_top_at": "near k = (0, 0, 0.59)", "distance_to_the_next_valence_band_of_its_spin_eV": 0.01, "distance_to_the_valence_top_of_the_other_spin_eV": 0.17}, "ground_state": {"method": "r²SCAN", "program": "dft", "energy_above_hull_meV_per_atom": 3, "magnetic_order": "ferromagnetic", "kind_of_order_is_decided_in_this_method": false}, "notes_on_the_results": {"notes": ["Electrons, whose edge lies at the zone-boundary point k = (0.5, 0, 0.5): 37.6 mₑ in the ab plane and 24.9 along c, with a harmonic mean of 32.1. Their density-of-states mass, that of one band with both spins which would hold as many carriers as all their valleys do, is 12.7 mₑ. At the edge's own wavevector, the next band of its spin lies 5.87 eV higher. Among the states within 0.1 eV of the edge, that vertical distance falls to about 5.46 eV. The other spin's edge lies about 3.82 eV higher.", "The valence band comes within 0.02 eV of its top at the zone-boundary point k = (0.5, 0, 0.5) too.", "HSE06 puts the valence top at Γ, so the holes' masses may differ from these.", "The gap of these bands, 0.65 eV, is well under HSE06's, 3.36, so their edges may be other states than the real ones, or have other shapes.", "The remaining notes are on the crystal's structure and ground state.", "Its Eu has a moment of about 6 μB, which marks it as trivalent, or nearly so. The real trivalent ion has no moment in its ground state, since its orbital moment, which is left out here, cancels its spin. r²SCAN also puts its one empty majority-spin 4f level at or just above the Fermi level, which closes any real gap or makes it far too narrow.", "The magnetic order is undecided, since the lowest states are too close to rank with confidence.", "A distortion to a lower symmetry shifts atoms by up to 0.02 Å, which is averaged out in the structure that is given."], "on_the_method": {"known_error": "We have no test on magnets or on bands as narrow as its electrons' and holes', whose masses depend strongly on the functional, and whose real carriers often hop as small polarons."}}, "run_times": {"this_property": ["r²SCAN single point with band energies, 4 runs (12 atoms, 256 k-points, spin-polarised): from 9 s (bands at 64 k-points) to 25 s (bands at 320 k-points) on 16 vCPUs (AMD EPYC), summing to 73 s.", "r²SCAN single point with band energies (12 atoms, 256 k-points, bands at 1 k-point, spin-polarised): 39 s on 4 vCPUs (Intel Xeon).", "BoltzTraP2, band interpolation and Boltzmann transport (12 atoms, 10 bands, 318 irreducible k-points): 11 s on 4 vCPUs (AMD EPYC).", "Together these used 23 vCPU-minutes."]}}